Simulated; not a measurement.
{"formula": "Ag5Au4Sb", "space_group": "P-1", "property": "plasma frequency and Fermi velocity", "method": {"name": "r²SCAN", "program": "The DFT code and BoltzTraP2 26.3.1", "known_error": "In our tests on 28 metals, its plasma frequencies missed the measured ones by 13% in the median and were mostly too high, most of all in the magnets Fe and FeSn, at 1.7 and 2.6 times the measured."}, "notes": ["BoltzTraP2 interpolated the bands from 4422 irreducible k-points. The sums over the Fermi surface are at 300 K, without spin–orbit coupling. The plasma frequency is Drude's, unscreened. All electrons are taken to have one mean free path λ, which isn't calculated. Correlations that make electrons heavier are left out."], "structure": {"cell": {"a": 5.065, "b": 5.921, "c": 6.591, "alpha": 76.58, "beta": 75.23, "gamma": 74.45}, "sites": [["Ag", "1a", 0, 0, 0], ["Ag", "2i", 0.2043, 0.2966, 0.5934], ["Ag", "2i", 0.4056, 0.0956, 0.2029], ["Au", "2i", 0.2003, 0.8047, 0.5963], ["Au", "2i", 0.3946, 0.6078, 0.2046], ["Sb", "1c", 0, 0.5, 0]], "relaxed_in": "r²SCAN", "starting_structure": "a calculated one from the Alexandria database"}, "values": {"plasma_frequency_eV": 5.48, "rms_fermi_velocity_1e5_m_per_s": 9.15, "resistivity_times_mean_free_path_1e-16_ohm_m2": 15.7, "lowest_plasma_frequency_eV": 5.02, "highest_plasma_frequency_eV": 5.84, "resistivity_times_mean_free_path_along_best_axis_1e-16_ohm_m2": 14.1, "resistivity_times_mean_free_path_along_worst_axis_1e-16_ohm_m2": 17.9}, "ground_state": {"method": "r²SCAN", "program": "dft", "energy_above_hull_meV_per_atom": 49, "magnetic_order": "none"}, "notes_on_the_results": {"notes": ["The plasma frequency is 5.84 eV at 18° from the normal to the bc plane, 5.56 at 13° from the normal to the ab plane and 5.02 at 13° from b, with a root mean square of 5.48. On their own k-mesh, these sums have 0.25 states per eV and atom at the Fermi level.", "The resistivity times λ is 14.1 × 10⁻¹⁶ Ω m² at 17° from the normal to the bc plane, 15.7 at 15° from the normal to the ab plane and 17.9 at 17° from b, with a harmonic mean of 15.7."]}, "run_times": {"this_property": ["r²SCAN single point with band energies, 12 runs (10 atoms, 240 k-points): from 19 s (bands at 884 k-points) to 58 s (bands at 885 k-points) on 16 vCPUs, summing to 7.9 min.", "BoltzTraP2, band interpolation and Boltzmann transport, 3 runs (10 atoms, 5 bands): from 9 s (190 irreducible k-points) to 22 s (1,514 irreducible k-points) on 4 vCPUs (AMD EPYC), summing to 43 s.", "BoltzTraP2, band interpolation and Boltzmann transport (10 atoms, 5 bands, 4,422 irreducible k-points): 41 s on 32 vCPUs (AMD EPYC).", "Together these used 2.5 vCPU-hours."]}}